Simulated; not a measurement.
{"formula": "ScAg8In2", "space_group": "C2/m", "property": "plasma frequency and Fermi velocity", "method": {"name": "r²SCAN", "program": "The DFT code and BoltzTraP2 26.3.1", "known_error": "In our tests on 28 metals, its plasma frequencies missed the measured ones by 13% in the median and were mostly too high, most of all in the magnets Fe and FeSn, at 1.7 and 2.6 times the measured."}, "notes": ["BoltzTraP2 interpolated the bands from 783 irreducible k-points. The sums over the Fermi surface are at 300 K, without spin–orbit coupling. The plasma frequency is Drude's, unscreened. All electrons are taken to have one mean free path λ, which isn't calculated. Correlations that make electrons heavier are left out."], "values": {"plasma_frequency_eV": 4.37, "rms_fermi_velocity_1e5_m_per_s": 6.25, "resistivity_times_mean_free_path_1e-16_ohm_m2": 17.4, "lowest_plasma_frequency_eV": 3.75, "highest_plasma_frequency_eV": 4.77, "resistivity_times_mean_free_path_along_best_axis_1e-16_ohm_m2": 15.2, "resistivity_times_mean_free_path_along_worst_axis_1e-16_ohm_m2": 21.5}, "structure": {"cell": {"a": 15.004, "b": 4.202, "c": 6.69, "beta": 106.09}, "sites": [["Sc", "2a", 0, 0, 0], ["Ag", "4i", 0.0897, 0, 0.4592], ["Ag", "4i", 0.1794, 0, 0.9111], ["Ag", "4i", 0.3658, 0, 0.8138], ["Ag", "4i", 0.4559, 0, 0.2705], ["In", "4i", 0.2732, 0, 0.3484]], "relaxed_in": "r²SCAN", "starting_structure": "a calculated one from the Alexandria database"}, "ground_state": {"method": "r²SCAN", "program": "dft", "energy_above_hull_meV_per_atom": 64, "magnetic_order": "none"}, "notes_on_the_results": {"notes": ["The plasma frequency is 4.77 eV along b, 4.54 at 31° from the normal to the ab plane and 3.75 at 11° from [10−1], with a root mean square of 4.37. On their own k-mesh, these sums have 0.35 states per eV and atom at the Fermi level.", "The resistivity times λ is 15.2 × 10⁻¹⁶ Ω m² along b, 16.6 at 28° from the normal to the ab plane and 21.5 at 7° from [10−1], with a harmonic mean of 17.4."]}, "run_times": {"this_property": ["r²SCAN single point with band energies, 5 runs (11 atoms, 225 k-points): from 9 s (bands at 109 k-points) to 26 s (bands at 783 k-points) on 16 vCPUs (AMD EPYC), summing to 95 s.", "BoltzTraP2, band interpolation and Boltzmann transport, 3 runs (11 atoms, 7 bands): from 6 s (109 irreducible k-points) to 11 s (783 irreducible k-points) on 4 vCPUs (AMD EPYC), summing to 26 s.", "Together these used 27 vCPU-minutes."]}}